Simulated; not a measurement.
{"title": "HCl replacing H on (*Ge)₂(*SiH)GeH, on Si₀.₅Ge₀.₅(100)-(2×1), with one H on each dimer atom", "sort": "exchange of an end group", "process": "chemical etching, by neutral molecules or atoms in a vacuum, with no ions, light or solvent", "equation": "(*Ge)₂(*SiH)GeH + HCl(g) → (*Ge)₂(*SiH)GeCl + H₂(g)", "notation": "A star marks an atom that is bound to the rest of the solid, a dot a dangling bond, and (g) one molecule or atom in the gas.", "surface": "Si₀.₅Ge₀.₅(100)-(2×1), with one H on each dimer atom.", "molecules": ["HCl, hydrogen chloride"], "series": [{"series": "A molecule breaks one of a surface atom's bonds (the proton's relay: none; the surface: Si₀.₅Ge₀.₅(100)-(2×1), with one H on each dimer atom; the site: 1; the bond: to H; the atom's end groups: H; the atom's bonds to the solid: 3)", "what_changes": "the etchant", "here": "HCl"}, {"series": "A molecule breaks one of a surface atom's bonds (the etchant: HCl; the proton's relay: none; the atom's end groups: H; the atom's bonds to the solid: 3; the kind of bond: an end group's)", "what_changes": "the surface and its site", "here": "Si₀.₅Ge₀.₅(100)-(2×1), with one H on each dimer atom; site 1; (*Ge)₂(*SiH)GeH; bond to H"}], "method": {"slab": "The slab was cut from the bulk crystal, with 7 atomic layers and an H-capped back. The lowest 2 layers and their H are held. For this record DFT relaxed all but the 32 held atoms of the slab's 80 (Ge₂₈Si₂₈H₂₄), in a periodic cell of 11.07 by 11.07 Å at 90° (1.22 nm²) that is 30 Å high.", "dft": "Plane-wave PAW DFT, with a cutoff of 510 eV (around which the plane waves fade out), a 2×2 mesh of k-points shifted from Γ by 0.5 and 0.5 of a step, Gaussian smearing of 0.01 eV and a dipole correction. Each gas is one molecule in a box, at the same cutoff. Structures were converged on r²SCAN+rVV10's own forces, to 0.03 eV/Å unless a doubt says otherwise, by our optimiser, in which a learned potential only chooses the next point. Each energy is then a single point with a search for lower electronic states, magnetic ones included. The values in HSE06-D3(BJ), rev-vdW-DF2, RPBE and ωB97M-V are such single points on r²SCAN+rVV10's structures, and not those methods' own minima or saddles. RPBE has no dispersion term, so can put a state that dispersion binds, as it does a large adsorbed molecule, far too high.", "search": "Paths were searched with the potential PET-MAD (PET-MAD-S 1.6, learned from r²SCAN without spin), with D3(BJ) added. From 1 choice of reacting atoms it relaxed 112 poses with the bonds half made, tried to climb from 16 of them to saddles, and drove the bonds from 10 other starts, and found 23 paths, repeats included. 5 of the lowest paths were then tried in DFT. The record gives one that runs downhill from the gas if there is one, and otherwise the lowest, preferring those without side reactions. Each saddle has a negative curvature in DFT, and was followed down on both sides. A lower path, or another reaction altogether, may exist. Any barrier between the gas and the path's start wasn't searched for in DFT. Beside those counts, a second search from 36 new starts, with another learned potential, offered DFT two further paths. The path that is given came from it. The lowest product was also sought by a second search, from new starts.", "clusters": "A value “on a cluster” is the slab's in ωB97M-V, plus the named method's less ωB97M-V's on H11ClGe3Si, which is cut from each structure around the reacting atoms, with H on its 8 cut bonds. A gas is its own cluster. Those runs are the DFT code's, all-electron and scalar-relativistic, with the functionals in x2c-TZVPPall with added diffuse functions, and with no counterpoise correction. CCSD(T) is on restricted Hartree–Fock orbitals, with a frozen core and frozen natural orbitals, in x2c-TZVPPall, and MP2 adds the step to x2c-QZVPPall with diffuse functions, without extrapolating. Whatever the cluster leaves out, such as most of a molecule's binding by dispersion, stays the hybrid's. As a test of the cut, the change from r²SCAN+rVV10 to ωB97M-V in the barrier differs by 0.00 eV between cluster and slab, or 0% of that value.", "zero_point_terms": "They are harmonic, from the vibrations of 8 atoms at and around the reacting bonds, with all the others held.", "warnings": "The optimiser's points go through the program's interface for dynamics, which can warn of a trajectory's energy whenever the search jumps to an unrelated structure. A real change of electronic state at a given structure shows against its single point, and is then listed as a doubt."}, "known_errors": ["Where 17 saddles from the same search were set against experiments, mostly for small molecules on silicon and metals, r²SCAN+rVV10's energy from the gas was off by 0.38 eV on average (70% of their mean size), and too low in 16. Against seven measured activation energies of eliminations from silanes, halodisilanes and germanes in the gas, r²SCAN+rVV10 with zero-point terms was off by 0.18 eV on average (8%), and missed our mark on the changes between like reactions (0.28 eV off, or about 100% of their mean size). On those molecules ωB97M-V (7%) and CCSD(T) (5%) met our marks. The highest step of one atom's removal didn't predict the measured activation energies of eight whole etches of Si and SiO₂, and missed our mark. Three of those, all by halogens or their atoms, had a stage for which no path to a stable product was found, and the other five were off by 0.8 eV on average (about 80%).", "In a random 44 steps with a whole barrier, a harder search from another seed moved that by a mean 0.04 eV (3%), and lowered no highest saddle by over 0.05 eV, but in two it found only a barrier 0.3 or 0.5 eV (5 or 48%) higher. Of eight with a partial or stray path, it lowered one by 1.05 eV (75% of those barriers' mean). Of 11 with no barrier, it gave a saddle in one. ", "Energies are electronic ones, extrapolated to no smearing, with no zero-point, thermal or entropy terms and no spin–orbit coupling. They hold for this slab and coverage, and the slab's size wasn't varied for this case."], "doubts": ["The alloy is one random arrangement, with each layer half Ge and every dimer Si–Ge, whereas Ge gathers at a real face."], "reacting_bonds": {"mechanism_searched": "The reacting Ge atom gains Cl, and the H atom from which it parts gains H.", "site_and_mechanism": "directly", "bonds_to_form": ["Ge52–Cl81", "H76–H82"], "bonds_to_break": ["Cl81–H82", "Ge52–H76"]}, "outcome": "One saddle was found on the path.", "values": [{"quantity": "barrier", "definition": "The energy of the saddle less that of the path's start.", "eV": {"r²SCAN+rVV10": 1.15, "CCSD(T) on a cluster": 1.43, "HSE06-D3(BJ)": 1.21, "rev-vdW-DF2": 1.03, "RPBE": 1.28, "ωB97M-V": 1.29}, "agreement": "The slab's 4 methods with dispersion span 0.26 eV, or 23% of r²SCAN+rVV10's value.", "zero_point_term_to_add_eV": {"r²SCAN+rVV10": -0.03}}, {"quantity": "saddle's energy from the gas", "definition": "The energy of the saddle less that of the reactants apart. It's negative where the saddle lies below the gas's level.", "eV": {"r²SCAN+rVV10": 0.96, "CCSD(T) on a cluster": 1.22, "HSE06-D3(BJ)": 0.97, "rev-vdW-DF2": 0.85, "RPBE": 1.42, "ωB97M-V": 1.07}, "agreement": "The slab's 4 methods with dispersion agree on the sign, and span 0.22 eV, or 23% of r²SCAN+rVV10's value. RPBE, without dispersion, has the same sign as r²SCAN+rVV10.", "zero_point_term_to_add_eV": {"r²SCAN+rVV10": 0.0}}, {"quantity": "reverse barrier", "definition": "The energy of the saddle less that of the path's end.", "eV": {"r²SCAN+rVV10": 1.7, "CCSD(T) on a cluster": 1.87, "HSE06-D3(BJ)": 1.7, "rev-vdW-DF2": 1.63, "RPBE": 1.96, "ωB97M-V": 1.75}, "agreement": "The slab's 4 methods with dispersion span 0.12 eV, or 7% of r²SCAN+rVV10's value.", "zero_point_term_to_add_eV": {"r²SCAN+rVV10": 0.02}}, {"quantity": "largest rise", "definition": "Each method's own largest rise from one state to a later one, between the reactants and the products, among the states that it calculated. In r²SCAN+rVV10 it's from the path's start to the saddle.", "eV": {"r²SCAN+rVV10": 1.15, "CCSD(T) on a cluster": 1.43, "HSE06-D3(BJ)": 1.21, "rev-vdW-DF2": 1.03, "RPBE": 1.42, "ωB97M-V": 1.29}, "agreement": "The slab's 4 methods with dispersion span 0.26 eV, or 23% of r²SCAN+rVV10's value.", "zero_point_term_to_add_eV": {"r²SCAN+rVV10": -0.03}}, {"quantity": "adsorption energy", "definition": "The energy of the path's start less that of the reactants apart. It's negative where the gas binds, before it reacts. Only places near the reacting sites were searched.", "eV": {"r²SCAN+rVV10": -0.2, "CCSD(T) on a cluster": -0.21, "HSE06-D3(BJ)": -0.25, "rev-vdW-DF2": -0.18, "RPBE": 0.14, "ωB97M-V": -0.21}, "agreement": "The slab's 4 methods with dispersion agree on the sign, and span 0.07 eV, or 35% of r²SCAN+rVV10's value. RPBE, without dispersion, has the opposite sign to r²SCAN+rVV10.", "zero_point_term_to_add_eV": {"r²SCAN+rVV10": 0.03}}, {"quantity": "reaction energy", "definition": "The energy of the products apart less that of the reactants apart. It's negative where the step releases energy. The surface after was relaxed from this path's end, and may not be in its lowest form.", "eV": {"r²SCAN+rVV10": -0.7, "CCSD(T) on a cluster": -0.59, "HSE06-D3(BJ)": -0.67, "rev-vdW-DF2": -0.73, "RPBE": -0.56, "ωB97M-V": -0.62}, "agreement": "The slab's 4 methods with dispersion agree on the sign, and span 0.11 eV, or 16% of r²SCAN+rVV10's value. RPBE, without dispersion, has the same sign as r²SCAN+rVV10.", "zero_point_term_to_add_eV": {"r²SCAN+rVV10": -0.08}}, {"quantity": "reaction energy before anything leaves", "definition": "The energy of the path's end less that of the reactants apart.", "eV": {"r²SCAN+rVV10": -0.74, "CCSD(T) on a cluster": -0.65, "HSE06-D3(BJ)": -0.74, "rev-vdW-DF2": -0.78, "RPBE": -0.54, "ωB97M-V": -0.68}, "agreement": "The slab's 4 methods with dispersion agree on the sign, and span 0.10 eV, or 14% of r²SCAN+rVV10's value. RPBE, without dispersion, has the same sign as r²SCAN+rVV10.", "zero_point_term_to_add_eV": {"r²SCAN+rVV10": -0.02}}, {"quantity": "desorption energy of what leaves", "definition": "The energy of the products apart less that of the path's end. It includes the surface's relaxation afterwards, and no barrier to it was searched for.", "eV": {"r²SCAN+rVV10": 0.04, "CCSD(T) on a cluster": 0.05, "HSE06-D3(BJ)": 0.07, "rev-vdW-DF2": 0.05, "RPBE": -0.02, "ωB97M-V": 0.06}, "agreement": "The slab's 4 methods with dispersion agree on the sign, and span 0.03 eV.", "zero_point_term_to_add_eV": {"r²SCAN+rVV10": -0.06}}], "rate_constants": {"about": "log₁₀ of rates in s⁻¹ over one saddle at one site, by harmonic transition-state theory. Each takes its method's energies, and r²SCAN+rVV10's quantum vibrations of the atoms that the zero-point terms cover, with those under 50 cm⁻¹ raised to that. The spread is that of the methods with dispersion. It isn't the whole error, since tunnelling, other paths, anharmonic motion and the other atoms' entropy are left out. None is given where a barrier is too low for the theory, or from a molecule that the method binds by under 3kT. They haven't been checked against measurements, and aren't rates of growth or etching.", "tables": [{"of": "From the gas over the saddle. It's for a free site and an ideal gas at 1 Torr, and holds while adsorbed molecules mostly desorb again. None is given where they would mostly fill the site.", "rates": [{"celsius": 25, "log10_per_second": {"r²SCAN+rVV10": -12.9, "CCSD(T) on a cluster": -17.3, "HSE06-D3(BJ)": -13.0, "rev-vdW-DF2": -11.0, "RPBE": -20.6, "ωB97M-V": -14.8}, "spread_in_decades": 6.3}, {"celsius": 250, "log10_per_second": {"r²SCAN+rVV10": -5.8, "CCSD(T) on a cluster": -8.3, "HSE06-D3(BJ)": -5.9, "rev-vdW-DF2": -4.7, "RPBE": -10.2, "ωB97M-V": -6.9}, "spread_in_decades": 3.6}, {"celsius": 600, "log10_per_second": {"r²SCAN+rVV10": -1.9, "CCSD(T) on a cluster": -3.4, "HSE06-D3(BJ)": -2.0, "rev-vdW-DF2": -1.3, "RPBE": -4.6, "ωB97M-V": -2.6}, "spread_in_decades": 2.1}]}, {"of": "From the path's start over the saddle. The molecule can desorb instead, so this doesn't rank gases by how readily they react.", "rates": [{"celsius": 25, "log10_per_second": {"r²SCAN+rVV10": -6.6, "CCSD(T) on a cluster": -11.3, "HSE06-D3(BJ)": -7.6, "rev-vdW-DF2": -4.6, "RPBE": null, "ωB97M-V": -8.8}, "spread_in_decades": 6.7}, {"celsius": 250, "log10_per_second": {"r²SCAN+rVV10": 1.6, "CCSD(T) on a cluster": -1.1, "HSE06-D3(BJ)": 1.0, "rev-vdW-DF2": 2.8, "RPBE": null, "ωB97M-V": 0.3}, "spread_in_decades": 3.9}]}]}, "notes": ["A separate search over sites and conformers found no product of this equation alone that lies more than 0.05 eV below this path's."], "states": {"about": "All of these are r²SCAN+rVV10's, unless a key names another method. An atom's number is its place in the cell, and a bonded neighbour is any atom within about 1.3 times the sum of the covalent radii, which at a saddle can be a mere contact. Energies count from the surface before the step, with any arriving gas far away. An imaginary wavenumber is from DFT's curvature along a direction that the optimiser's model gave, so its size is a lower limit. Stiff vibrations are the harmonic ones above 1300 cm⁻¹, of the atoms around the reacting bonds alone. Bader's charges are left out where their basins were doubtful, and on a slab with covalent bonds between like atoms, where their signs can mislead. Löwdin's are on another scale, and are too positive by the electrons that their orbitals miss, as their mean shows. A slab's gap and edges are those of the whole thin slab at its k-points, surface states and underside included, so they aren't the material's own. Those points omit Γ, so they can overstate even the slab's gap, and serve only to compare states. Where a molecule has no bound empty level, its LUMO is a state of its box. The dipole is the whole cell's, and is positive where its positive end is on top.", "in_order": [{"state": "the surface before the step", "is": "a minimum", "lengths_Å": {"Ge52–H76": 1.54}, "stiff_vibrations_per_cm": [2055, 2160], "bonded_neighbours_Å": {"Ge52": "H76 1.54, Ge44 2.44, Ge45 2.45, Si49 2.45", "H76": "Ge52 1.54"}, "loewdin_charges_e": {"Ge52": 0.08, "H76": -0.02, "mean of all atoms": 0.03}, "gap_eV": {"r²SCAN+rVV10": 1.68, "HSE06-D3(BJ)": 2.07}, "band_edges_from_the_vacuum_eV": {"r²SCAN+rVV10": {"highest_filled": -5.06, "lowest_empty": -3.38}, "HSE06-D3(BJ)": {"highest_filled": -5.27, "lowest_empty": -3.2}}, "dipole_e_Å": 0.01}, {"state": "the arriving gas", "is": "a molecule of HCl", "lengths_Å": {"Cl81–H82": 1.28}, "stiff_vibrations_per_cm": [2972], "bonded_neighbours_Å": {"Cl81": "H82 1.28", "H82": "Cl81 1.28"}, "loewdin_charges_e": {"Cl81": -0.19, "H82": 0.28, "mean of all atoms": 0.05}, "homo_lumo_gap_eV": {"r²SCAN+rVV10": 7.77, "HSE06-D3(BJ)": 8.29}}, {"state": "the path's start", "is": "a minimum", "energy_eV": -0.2, "lengths_Å": {"Ge52–Cl81": 4.02, "H76–H82": 1.79, "Cl81–H82": 1.29, "Ge52–H76": 1.55}, "stiff_vibrations_per_cm": [1967, 2161, 2749], "bonded_neighbours_Å": {"Ge52": "H76 1.55, Ge44 2.44, Ge45 2.45, Si49 2.45", "H76": "Ge52 1.55", "Cl81": "H82 1.29", "H82": "Cl81 1.29"}, "loewdin_charges_e": {"Ge52": 0.07, "H76": -0.05, "Cl81": -0.19, "H82": 0.25, "mean of all atoms": 0.03}, "gap_eV": {"r²SCAN+rVV10": 1.68, "HSE06-D3(BJ)": 2.07}, "dipole_e_Å": -0.07}, {"state": "the saddle", "is": "a saddle", "energy_eV": 0.96, "lengths_Å": {"Ge52–Cl81": 2.92, "H76–H82": 0.83, "Cl81–H82": 1.93, "Ge52–H76": 1.93}, "angles_deg": {"H82–Cl81–Ge52": 44, "H76–Ge52–Cl81": 65, "Cl81–H82–H76": 165, "Ge52–H76–H82": 86}, "imaginary_wavenumber_per_cm": 557, "stiff_vibrations_per_cm": [2163, 2981], "bonded_neighbours_Å": {"Ge52": "H76 1.93, Ge44 2.42, Ge45 2.43, Si49 2.46", "H76": "H82 0.83, Ge52 1.93", "Cl81": "none", "H82": "H76 0.83"}, "loewdin_charges_e": {"Ge52": 0.3, "H76": 0.03, "Cl81": -0.55, "H82": 0.16, "mean of all atoms": 0.03}, "gap_eV": {"r²SCAN+rVV10": 1.54, "HSE06-D3(BJ)": 1.95}, "dipole_e_Å": -0.15}, {"state": "the path's end", "is": "a minimum", "energy_eV": -0.74, "lengths_Å": {"Ge52–Cl81": 2.19, "H76–H82": 0.74, "Cl81–H82": 3.02, "Ge52–H76": 4.57}, "stiff_vibrations_per_cm": [2175, 4405], "bonded_neighbours_Å": {"Ge52": "Cl81 2.19, Ge44 2.44, Ge45 2.45, Si49 2.46", "H76": "H82 0.74", "Cl81": "Ge52 2.19", "H82": "H76 0.74"}, "loewdin_charges_e": {"Ge52": 0.29, "H76": 0.03, "Cl81": -0.27, "H82": 0.04, "mean of all atoms": 0.03}, "gap_eV": {"r²SCAN+rVV10": 1.66, "HSE06-D3(BJ)": 2.05}, "dipole_e_Å": -0.22}, {"state": "the surface after the step", "is": "a minimum", "lengths_Å": {"Ge52–Cl81": 2.19}, "stiff_vibrations_per_cm": [2172], "bonded_neighbours_Å": {"Ge52": "Cl81 2.19, Ge44 2.44, Ge45 2.45, Si49 2.46", "Cl81": "Ge52 2.19"}, "loewdin_charges_e": {"Ge52": 0.29, "Cl81": -0.27, "mean of all atoms": 0.03}, "gap_eV": {"r²SCAN+rVV10": 1.66, "HSE06-D3(BJ)": 2.05}, "band_edges_from_the_vacuum_eV": {"r²SCAN+rVV10": {"highest_filled": -5.39, "lowest_empty": -3.73}, "HSE06-D3(BJ)": {"highest_filled": -5.61, "lowest_empty": -3.56}}, "dipole_e_Å": -0.22}, {"state": "the leaving gas", "is": "a molecule of H₂", "lengths_Å": {"H76–H82": 0.74}, "stiff_vibrations_per_cm": [4432], "bonded_neighbours_Å": {"H76": "H82 0.74", "H82": "H76 0.74"}, "loewdin_charges_e": {"H76": 0.04, "H82": 0.04, "mean of all atoms": 0.04}, "homo_lumo_gap_eV": {"r²SCAN+rVV10": 10.91, "HSE06-D3(BJ)": 11.49}}]}, "structures": {"about": "Positions in Å of the reacting groups and the atoms that hold them, with the vacuum along +z. The minima and saddles are r²SCAN+rVV10's. The slab is periodic in its plane, so two bonded atoms may be printed a cell apart.", "the path's start": "Ge44 6.82 1.43 13.94; Ge45 9.64 4.24 13.84; Si49 6.05 5.09 15.10; Ge52 7.76 3.34 15.13; H76 8.17 3.02 16.59; Cl81 8.30 0.03 17.33; H82 8.24 1.29 17.07", "the saddle": "Ge44 6.79 1.38 13.89; Ge45 9.68 4.27 13.82; Si49 6.00 5.15 15.07; Ge52 7.71 3.38 14.91; H76 7.87 3.48 16.83; Cl81 9.39 1.31 16.11; H82 8.36 2.81 16.76", "the path's end": "Ge44 6.81 1.41 13.92; Ge45 9.66 4.25 13.84; Si49 6.05 5.09 15.12; Ge52 7.76 3.33 15.09; H76 8.37 6.27 18.53; Cl81 8.34 2.80 17.14; H82 8.26 5.55 18.38"}, "run_times": ["search for the step's paths with the learned potential PET-MAD and D3(BJ) (82 atoms): 2,002 s on 16 vCPUs (AMD EPYC).", "starts for a second search with the learned potential PET-MAD and D3(BJ) (82 atoms): 369 s on 8 vCPUs (AMD EPYC).", "searches for saddles and their ends with a learned potential, and not DFT (82 atoms): 9 s on one shared H100.", "single points on a second search's paths with the learned potential PET-MAD and D3(BJ) (82 atoms): 36 s on 4 vCPUs (AMD EPYC).", "r²SCAN+rVV10 relaxation, with the learned potential PET-MAD choosing the steps, 7 runs (80 to 82 atoms): 45 to 101 s each on 16 vCPUs (AMD EPYC, Intel Xeon).", "r²SCAN+rVV10 single point, with a search for lower electronic states, 10 runs (80 to 82 atoms): 73 to 190 s each on 16 vCPUs (AMD EPYC, Intel Xeon).", "r²SCAN+rVV10 relaxation of a molecule in the DFT code, with the learned potential PET-MAD choosing the steps, 2 runs (2 atoms): 11 to 28 s each on 8 vCPUs (AMD EPYC).", "r²SCAN+rVV10 single point of a molecule in the DFT code, with a search for lower electronic states, 2 runs (2 atoms): 14 to 33 s each on 8 vCPUs (AMD EPYC).", "r²SCAN+rVV10 search for saddles and their ends in the DFT code, with the learned potential PET-MAD choosing the steps (82 atoms): 1,699 s on 16 vCPUs (AMD EPYC).", "search for the lowest product with the learned potential PET-MAD and D3(BJ) (82 atoms): 68 s on 16 vCPUs (AMD EPYC).", "first guesses at the step's saddles with the learned potential PET-MAD and D3(BJ) (82 atoms): 254 s on 16 vCPUs (AMD EPYC).", "relaxations with a learned potential, and not DFT (80 atoms): 16 s on one shared H100.", "checks of the proposed structures with the learned potential PET-MAD and D3(BJ) (82 atoms): 20 s on 8 vCPUs (AMD EPYC).", "rev-vdW-DF2 single point of a molecule in the DFT code, with a search for lower electronic states, 2 runs (2 atoms): 8 to 14 s each on 8 vCPUs (AMD EPYC, Intel Xeon).", "RPBE single point of a molecule in the DFT code, with a search for lower electronic states, 2 runs (2 atoms): 5 to 7 s each on 8 vCPUs (AMD EPYC, Intel Xeon).", "HSE06-D3(BJ) single point of a molecule in the DFT code, with a search for lower electronic states, 2 runs (2 atoms): 11 to 16 s each on 8 vCPUs (AMD EPYC).", "ωB97M-V single point of a molecule in the DFT code, with a search for lower electronic states, 2 runs (2 atoms): 29 to 37 s each on 8 vCPUs (AMD EPYC, Intel Xeon).", "rev-vdW-DF2 single point, with a search for lower electronic states (80 atoms): 79 s on 16 vCPUs (Intel Xeon).", "RPBE single point, with a search for lower electronic states (80 atoms): 69 s on 16 vCPUs (AMD EPYC).", "HSE06-D3(BJ) single point, with a search for lower electronic states (80 atoms): 20 s on one H200.", "ωB97M-V single point, with a search for lower electronic states (80 atoms): 44 s on one H200.", "rev-vdW-DF2 single points on 4 structures in the DFT code, with a search for lower electronic states (82 atoms): 301 s on 16 vCPUs (AMD EPYC).", "RPBE single points on 4 structures in the DFT code, with a search for lower electronic states (82 atoms): 250 s on 16 vCPUs (AMD EPYC).", "HSE06-D3(BJ) single points on 4 structures in the DFT code, with a search for lower electronic states (82 atoms): 76 s on one H200.", "ωB97M-V single points on 4 structures in the DFT code, with a search for lower electronic states (82 atoms): 193 s on one H200.", "r²SCAN+rVV10 force constants by finite differences in the DFT code, 5 runs (80 to 82 atoms): 521 to 1,235 s each on 16 vCPUs (AMD EPYC, Intel Xeon).", "r²SCAN+rVV10 force constants by finite differences in the DFT code, 2 runs (2 atoms): 21 to 30 s each on 8 vCPUs (AMD EPYC, Intel Xeon).", "single points of a molecule or a capped cluster in HSE06-D3(BJ), ωB97M-V, r²SCAN+rVV10, in a triple-zeta basis, in the DFT code, 7 runs (2 to 16 atoms): 4 to 21 s each on 8 vCPUs (AMD EPYC, Intel Xeon).", "CCSD(T) of a molecule or a capped cluster in a triple-zeta basis, with MP2 in a quadruple-zeta one, in the DFT code, 5 runs (14 to 16 atoms): 31 to 78 s each on 16 vCPUs (AMD EPYC, Intel Xeon).", "CCSD(T) of a molecule or a capped cluster in a triple-zeta basis, with MP2 in a quadruple-zeta one, in the DFT code, 2 runs (2 atoms): 4 to 5 s each on 8 vCPUs (AMD EPYC, Intel Xeon)."]}